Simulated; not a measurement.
{"formula": "Li2MnSnCl6", "space_group": "R3", "property": "magnetocrystalline anisotropy and orbital moments", "method": {"name": "r²SCAN with spin–orbit coupling, in the projected form, by second variation", "program": "dft", "known_error": "On insulators with first-row d³ or high-spin d⁵ ions in our tests, it missed the measured anisotropy by up to 0.35 meV per magnetic atom. On eight of those in the DFT code, second variation missed by up to 0.13 meV, which was half of that crystal's measured value, and gave the wrong sign for one with a tiny anisotropy. r²SCAN has no unique form for spins that can tilt. On 60 random magnets with small cells, in the DFT code but with older PAW data and coarser k-meshes, the spin–orbit part in its multicollinear form, which we trust less, differed from the projected form's by a median of 21%, and had the other sign for 6. In the projected form, second variation came within 10% of self-consistent runs for 56 of the 58 of those that had both."}, "notes": ["These values belong to the calculated collinear order, which may well not be the real one, and another order would have others.", "Spin–orbit coupling is added to the collinear state by second variation. In r²SCAN the spin moments within atomic spheres are Mn ±4.47 μB. This calculation leaves out the U, so its moments and gap differ from the ground state's. Without spin–orbit coupling, and on a rough k-mesh, the gap is about 3.4 eV.", "The anisotropy is for 0 K, and includes the dipolar energy. We haven't tested the orbital moments against measurements.", "The remaining notes are on the crystal's structure and ground state.", "In our tests on five chlorides and bromides, the gap in r²SCAN with a U was up to 1.5 eV too narrow.", "r²SCAN+U can choose the wrong magnetic order, or give one to a crystal that really has none."], "caution": "Some of these results are doubtful; see the notes after them.", "values": {"anisotropy_constant_MJ_per_m3": 0.0035, "anisotropy_energy_meV_per_magnetic_atom": 0.005, "easy_axis": "[0.01 1 −0.01]", "hard_axis": "[1 0.50 0.11]", "direction_is_clear_of_the_known_error": false, "orbital_moments_μB": {"spins along [0.01 1 −0.01]": {"Mn": 0.005}, "spins along [1 0.42 −0.89]": {"Mn": 0.005}}}, "structure": {"cell": {"a": 6.596, "c": 18.017}, "sites": [["Li", "3a", 0, 0, 0], ["Li", "3a", 0, 0, 0.4956], ["Mn", "3a", 0, 0, 0.6922], ["Sn", "3a", 0, 0, 0.199], ["Cl", "9b", 0.0058, 0.341, 0.7604], ["Cl", "9b", 0.0166, 0.6238, 0.2662]], "relaxed_in": "r²SCAN+U (U = 1.7 eV on Mn)", "starting_structure": "a calculated one from the Alexandria database"}, "ground_state": {"method": "r²SCAN+U", "program": "dft", "energy_above_hull_meV_per_atom": 40, "magnetic_order": "antiferromagnetic"}, "notes_on_the_results": {"notes": ["In the calculated order, spins are opposed in 2/3 of the Mn–Mn pairs at 6.60 Å and in 1/3 at 7.11 Å. The real crystal's pattern can be another.", "The easiest direction comes out as [0.01 1 −0.01]. Spins along [1 0.42 −0.89] cost 0.0050 meV per magnetic atom more, and along [1 0.50 0.11], the hardest, 0.0309. The barrier between the first two is K = 0.0035 MJ/m³. K is less than semilocal functionals usually miss by in an insulator, so which direction is easier isn't settled. The order has less symmetry than the crystal, and this is for the domain whose spins are reversed by the shortest step along [110] and kept by that along b.", "In meV per magnetic atom, the energy along [1 0.42 −0.89] less that along [0.01 1 −0.01] is made of +0.0036 from spin–orbit coupling in second variation and +0.0014 from the dipolar fields between the atoms (without a sample's shape). Half the change in each element's spin–orbit energy is Li +0.0000, Mn +0.0012, Sn +0.0035, Cl −0.0010. That splits what two elements cause together equally between them, and would add up to the first part if second order were exact.", "Orbital moments are means over a site's atoms, projected on orthogonalised (Löwdin) atomic orbitals, in second variation, and positive where parallel to the atom's spin.", "The dipolar part is summed over the spin density of the run without spin–orbit coupling. It leaves out each atom's field on itself, taking an atom to be all the points that lie nearest to it. With touching spheres as the atoms, it would be +0.0010 meV per magnetic atom, in place of +0.0014.", "In its projected form, r²SCAN sees the spin density only along the direction that is being tested, so a tilt of the spins away from that direction has no exchange field.", "The finest k-mesh has 192 points, with a smearing of 0.05 eV. The directions are compared by their free energies at that smearing. The PAW data and the cutoff, of 528 eV, are the defaults of the DFT code."]}, "run_times": {"this_property": ["r²SCAN single point (20 atoms, 24 k-points, spin-polarised): 28 s on 4 vCPUs (Intel Xeon).", "NumPy and SciPy, dipolar sum over the spin density: 16 s on 4 vCPUs (Intel Xeon).", "r²SCAN single point with force-theorem magnetic anisotropy, continued from the converged state, 2 runs (20 atoms, 24 k-points, spin-polarised): 2.2 min and 9.4 min (192-point k-mesh for the non-self-consistent bands) on 4 vCPUs (Intel Xeon).", "Together these used 49 vCPU-minutes."]}}